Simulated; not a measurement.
{"series": "Liners between two crystals of Pd3Si-terminated Pd2Si(0001)", "what_changes": "the liner, which is one sheet, a film of about 1 nm, or a few such films", "about": "These values are gathered from the members' own records, and the series may have further members that aren't given here. A pair of members is compared in the methods that have both. The methods disagree on it if two put it in opposite orders, each by more than any stated margin, and it's otherwise too close to tell if one is within that margin. Signs are counted likewise. A percentage is null where the mean size is within the margin. Agreement between methods doesn't show that they're right.", "quantities": [{"quantity": "the specific resistance at 300 K, in fΩ m²", "methods_and_checks": ["Landauer transmission at zero bias between perfect leads, by plane-wave DFT, with every method on one structure. The value is 1/G − (1/G₁ + 1/G₂)/2, where G₁ and G₂ are the ballistic conductances of the two leads alone. This method missed its lab check. On sharp joins of 27 pairs of elemental metals, the main method differed from the resistances measured in cold, mostly sputtered multilayers by a factor of 1.8 on average, with 16 too high, and several off by over threefold. A magnet counted by a quarter of the sum of its two spins' resistances. Without the 4 pairs that mix most in those samples the mean factor was 1.6. Where two pairs' measurements differ by over 75%, it ordered them rightly 83% of the time. Through a layer of h-BN it was many orders of magnitude under the one measurement, whose transferred sheet may not have been in clean contact. We found no usable measurement for a conducting liner, a residue or a compound's join."], "members": [{"member": "4 atomic planes of Ru(0001)", "note": "3:19:3 cells of Pd2Si:Ru:Pd2Si, with their closest rows 3° apart and strains of up to 3.3%. In r²SCAN, PBEsol and LAK: a crystal's potential in the slab strays from its bulk's by over 0.15 eV somewhere, so the slab may be too short.", "r²SCAN": 3.74, "PBEsol": 3.8, "LAK": 3.69}, {"member": "7 atomic planes of N-terminated TiN(111)", "note": "3:13:3 cells of Pd2Si:TiN:Pd2Si, with their closest rows of metal or Si atoms 7° apart and strains of up to 2.6%. Other forms, in r²SCAN: 8.26 (0.03 J/m² higher).", "r²SCAN": 7.21, "PBEsol": 6.67, "LAK": 7.43}, {"member": "7 atomic planes of Ta-terminated rock-salt TaN(111)", "note": "1:4:1 cells of Pd2Si:TaN:Pd2Si, with their closest rows of metal or Si atoms 9° apart and strains of up to 2.7%. The lower Pd2Si is partly rebuilt. In each repeat 1 Si site, 1.8 Å beneath its perfect face, has no such atom within 0.8 Å. The nearest Si to it is 1.48 Å away, and 1.5 Å further out. The upper Pd2Si is partly rebuilt. In each repeat 1 Si site, 1.8 Å beneath its perfect face, has no such atom within 0.8 Å. The nearest Si to it is 1.46 Å away, and 1.5 Å further out. In r²SCAN, PBEsol and LAK: a crystal's potential in the slab strays from its bulk's by over 0.15 eV somewhere, so the slab may be too short. Other forms, in r²SCAN: 3.93 (0.02 J/m² higher). These values are for the TaN's ideal Ta face. The lowest form that we found with N moved out from beneath such a face (1 N at the lower face, where each plane has 4 sites) is 0.18 J/m² higher in r²SCAN (4% of that interface's work). So small a repeat can't show whether a smaller share would gain.", "r²SCAN": 5.06, "PBEsol": 4.88, "LAK": 5.11}], "agreement": {"margin": 0.02, "all methods": {"on_each_member's_sign": {"agree": 3, "disagree": 0}, "on_each_pair's_order": {"agree": 3, "disagree": 0}}, "PBEsol against r²SCAN": {"on_each_member's_sign": {"agree": 3, "disagree": 0}, "on_each_pair's_order": {"agree": 3, "disagree": 0}, "mean_difference": -0.22, "mean_absolute_difference_as_percent_of_the_mean_size": 4.9, "mean_absolute_difference_in_changes_between_members_as_percent_of_their_mean_size": 17.3}, "LAK against r²SCAN": {"on_each_member's_sign": {"agree": 3, "disagree": 0}, "on_each_pair's_order": {"agree": 3, "disagree": 0}, "mean_difference": 0.0733, "mean_absolute_difference_as_percent_of_the_mean_size": 2.0, "mean_absolute_difference_in_changes_between_members_as_percent_of_their_mean_size": 7.8}}}, {"quantity": "the work of adhesion (the least, where several interfaces were parted), in J/m²", "methods_and_checks": ["Plane-wave DFT, at 0 K, with the other methods as single points. Works of adhesion missed our lab check, on 12 similar pairs, nearly all with Cu. Clean cells at 0 K differed from the measurements, most of which were made hot, by 99% of their size on average (10 too high)."], "members": [{"member": "4 atomic planes of Ru(0001)", "note": "3:19:3 cells of Pd2Si:Ru:Pd2Si, with their closest rows 3° apart and strains of up to 3.3%.", "r²SCAN": 3.04, "PBEsol": 3.34, "RPBE": 2.4}, {"member": "7 atomic planes of N-terminated TiN(111)", "note": "3:13:3 cells of Pd2Si:TiN:Pd2Si, with their closest rows of metal or Si atoms 7° apart and strains of up to 2.6%.", "r²SCAN": 1.4, "PBEsol": 1.79, "RPBE": 0.73}, {"member": "7 atomic planes of Ta-terminated rock-salt TaN(111)", "note": "1:4:1 cells of Pd2Si:TaN:Pd2Si, with their closest rows of metal or Si atoms 9° apart and strains of up to 2.7%. The lower Pd2Si is partly rebuilt. In each repeat 1 Si site, 1.8 Å beneath its perfect face, has no such atom within 0.8 Å. The nearest Si to it is 1.48 Å away, and 1.5 Å further out. The upper Pd2Si is partly rebuilt. In each repeat 1 Si site, 1.8 Å beneath its perfect face, has no such atom within 0.8 Å. The nearest Si to it is 1.46 Å away, and 1.5 Å further out. These values are for the TaN's ideal Ta face. The lowest form that we found with N moved out from beneath such a face (1 N at the lower face, where each plane has 4 sites) is 0.18 J/m² higher in r²SCAN (4% of that interface's work). So small a repeat can't show whether a smaller share would gain.", "r²SCAN": 4.08, "PBEsol": 4.38, "RPBE": 3.42}], "agreement": {"margin": 0.05, "all methods": {"on_each_member's_sign": {"agree": 3, "disagree": 0}, "on_each_pair's_order": {"agree": 3, "disagree": 0}}, "PBEsol against r²SCAN": {"on_each_member's_sign": {"agree": 3, "disagree": 0}, "on_each_pair's_order": {"agree": 3, "disagree": 0}, "mean_difference": 0.33, "mean_absolute_difference_as_percent_of_the_mean_size": 11.6, "mean_absolute_difference_in_changes_between_members_as_percent_of_their_mean_size": 3.4}, "RPBE against r²SCAN": {"on_each_member's_sign": {"agree": 3, "disagree": 0}, "on_each_pair's_order": {"agree": 3, "disagree": 0}, "mean_difference": -0.657, "mean_absolute_difference_as_percent_of_the_mean_size": 23.1, "mean_absolute_difference_in_changes_between_members_as_percent_of_their_mean_size": 1.1}}}]}